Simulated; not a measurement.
{"step": "SiBr2* → SiBr* + Br*", "face": "tetragonal MoSi₂(112)", "about": "Part of a network of reactions for the thermal atomic layer deposition of MoSi2 on itself. The slab was cut from the crystal at rev-vdW-DF2's lattice (a = 3.215, c = 7.867 Å), and is 8.3 Å thick, with its lowest 57% of atoms held and Si outermost. In rev-vdW-DF2 it had the lowest surface energy of 19 endings of 9 low-index faces that aren't polar, each in its smallest cell, at chemical potentials midway between those of the film's equilibria with its two neighbouring solids. In rev-vdW-DF2's tests of this slab with Cl, CO and an adatom, a finer k-mesh than the energies' moved an energy of adsorption by up to 0.02 eV (1.8%), a wider cell (where the site was the same) by 0.03 eV (2.3%), and more held layers by 0.09 eV (7.4%), where the percentages are of those energies' mean size. Its outer atoms shift off their symmetric places, in patterns that lie within 0.02 eV a cell of one another. The film is taken to be this form of the crystal, though it may grow in another, or be amorphous.", "method": "Plane-wave PAW DFT in our DFT code. rev-vdW-DF2 made the structures and vibrations, from starts that learned potentials proposed, and r²SCAN+rVV10, optB88-vdW and RPBE are single points on those structures. optB88-vdW is close kin to rev-vdW-DF2, so their agreement shows little, and RPBE has no dispersion, so it binds large fragments too weakly. A star marks what is adsorbed. Each fragment is alone in its cell on a clean face, where a film that grows is crowded and rough. Energies are electronic, with no zero-point energy unless they say so. The slab is Mo24Si60, with its lowest 48 atoms held, in a cell of 1.24 nm² by 25 Å, with a dipole correction. Its k-mesh is 2×2 shifted for structures and 3×3 for energies, which are extrapolated from a Gaussian smearing of 0.2 eV. Each energy had a search for lower electronic states. rev-vdW-DF2's also tested for a magnet, and the other methods have spin only where it found one. Wavenumbers are with the slab held still, so by the reduced mass the stretch of a bond to one of its atoms is too low, by up to about half where that atom is much the lighter. Reactants and products are each at their lowest found, and apart, from runs that aren't among those timed here. Free molecules and solids were relaxed in rev-vdW-DF2 too, in cells and meshes of their own, and each method has one cutoff for them and the slab. Atoms count as bonded within 1.22 times the sum of their covalent radii plus 0.1 Å, and hollows of different stacking aren't told apart.", "search": "The learned potential PET-MAD began 18 scans and 40 guesses with the bonds half made, and refined the lowest, which it also tried at 24 other places. Another learned potential climbed from 32 copies of the lowest tops. DFT tried 4 of the lowest paths, and a lower one may exist. Moves between sites and conformers are taken to be faster than the step. One calculator jumped between all these structures, which is the likely cause of any warning on its trajectory's energy.", "known_errors": ["Against 15 barriers of small molecules on Ru, Rh, Ir and NiAl, derived from measurements (three are those of functionals that match molecular beams, one of them RPBE), the mean absolute error was 0.41 eV (46% of the mean size) in rev-vdW-DF2, 0.50 (55%) in r²SCAN+rVV10, 0.35 (39%) in optB88-vdW and 0.16 (18%) in RPBE. On average rev-vdW-DF2 put the 7 from the gas 0.56 eV (77%) too low, the 5 splittings on the surface 0.29 eV (31%) too low and the 3 recombinations 0.28 eV (22%) too high. In rev-vdW-DF2, 29 differences between them of over 0.2 eV (0.87 on average) were 58% off, and 86% had the right sign. So rev-vdW-DF2 missed our pass mark (0.2 eV and 25%, with differences under 50% off and 85% right in sign). RPBE met it. Trends between faces are barely tested. No measured case had a halogen, a precursor or a large ligand, or was on Mo or a silicide.", "A random 162 steps were searched again on PET-MAD alone, about three times as hard and from another seed. In rev-vdW-DF2 its top was over 0.1 eV lower (about 14% of a typical barrier) in 24, and that much higher in 11. Only 10 of the lower ones were converged saddles that lead to the products, and those were at most 0.5 eV lower.", "As a test of the program alone, VASP made r²SCAN+rVV10 single points on the same structures for 1099 steps of smaller fragments without spin. Its barriers differed from our DFT code's by a mean 0.004 eV (0.6% of their mean size), and by at most 0.03."], "outcome": "The top is a saddle that was converged on DFT's forces, with a negative curvature along its mode. DFT relaxations from its two sides gave the structures before and after it. Those could stop at 0.05 eV/Å, so either may be a shelf and no true minimum.", "top_above_the_reactants_eV": {"rev-vdW-DF2": 0.15, "r²SCAN+rVV10": 0.21, "optB88-vdW": 0.18, "RPBE": 0.17, "range": "0.06 eV, 34% of their mean size (0.06 eV without RPBE)"}, "top_above_the_free_molecule_eV": {"rev-vdW-DF2": -2.06, "r²SCAN+rVV10": -2.36, "optB88-vdW": -2.01, "RPBE": -1.24, "range": "1.12 eV, 58% of their mean size (0.35 eV without RPBE)", "signs": "agree"}, "reaction_energy_eV": {"rev-vdW-DF2": -0.3, "r²SCAN+rVV10": -0.35, "optB88-vdW": -0.22, "RPBE": -0.43, "range": "0.21 eV, 65% of their mean size (0.13 eV without RPBE)", "signs": "agree"}, "rates": {"about": "By transition-state theory, at kT/h over the highest in free energy of the top and the two sides, with no tunnelling, diffusion or count of equivalent paths. Where two fragments meet, a constant is per site, and is to be multiplied by both coverages. The adsorbate's atoms vibrate harmonically on a rigid slab, with imaginary modes and those under 50 cm⁻¹ raised to that, which understates the entropy of what is loosely bound.", "°C": [200, 300, 400], "forward": {"rev-vdW-DF2_zero_point_change_to_the_top_eV": -0.01, "rev-vdW-DF2_prefactor_over_the_top_at_300_°C_per_s": "1.7e+12", "log10_rate_constant_per_s": {"rev-vdW-DF2": [10.7, 11.0, 11.2], "r²SCAN+rVV10": [10.1, 10.5, 10.7], "optB88-vdW": [10.4, 10.7, 11.0], "RPBE": [10.5, 10.8, 11.0], "range": [0.6, 0.5, 0.5], "range_without_RPBE": [0.6, 0.5, 0.5]}}, "backward": {"rev-vdW-DF2_zero_point_change_to_the_top_eV": 0.0, "rev-vdW-DF2_prefactor_over_the_top_at_300_°C_per_s": "9.6e+11", "log10_rate_constant_per_s": {"rev-vdW-DF2": [7.1, 8.0, 8.6], "r²SCAN+rVV10": [5.9, 7.0, 7.7], "optB88-vdW": [7.7, 8.4, 9.0], "RPBE": [5.5, 6.7, 7.5], "range": [2.2, 1.7, 1.5], "range_without_RPBE": [1.8, 1.4, 1.3]}}, "from_the_gas": {"about": "Of an ideal gas that is trapped at every collision, and then either leaves or takes this step, on 15 sites a nm².", "collisions_per_site_and_s_at_10_Pa": [5900.0, 5400.0, 4900.0], "log10_chance_per_collision": {"rev-vdW-DF2": [0.0, 0.0, 0.0], "r²SCAN+rVV10": [0.0, 0.0, 0.0], "optB88-vdW": [0.0, 0.0, 0.0], "RPBE": [0.0, 0.0, 0.0], "range": [0.0, 0.0, 0.0], "range_without_RPBE": [0.0, 0.0, 0.0]}}}, "in_rev-vdW-DF2": {"apart": {"SiBr2*": "Si to 1 Mo and 1 Si", "Br*": "Br to 1 Si", "SiBr*": "Si to 1 Mo and 4 Si"}, "along_the_path": {"before": {"eV_against_the_top_on_the_structures_mesh": -0.14, "parting_Br1–Si2_Å": 2.29, "bonded": "Si to 1 Mo and 1 Si"}, "top": {"eV_against_the_top_on_the_structures_mesh": 0.0, "parting_Br1–Si2_Å": 2.45, "bonded": "Br to 1 Si; Si to 1 Mo and 2 Si"}, "after": {"eV_against_the_top_on_the_structures_mesh": -0.46, "parting_Br1–Si2_Å": 3.85, "bonded": "Br to 1 Si; Si to 1 Mo and 2 Si"}}, "at_the_top": {"bonds_to_the_slab_Å": {"Br1–Si(s)": [2.76], "Si2–Si(s)": [2.36, 2.78], "Si2–Mo(s)": [2.5]}, "own_bonds_Å": {"Br1–Si2": 2.45, "Si2–Br3": 2.28}, "bader_charge_e": -0.33, "bader_charges_e": {"Br1": -0.53, "Si2": 0.81, "Br3": -0.62}, "work_function_eV": {"clean": 4.58, "with_it": 4.81}, "d_band_centre_of_the_bonded_atoms_when_clean_eV": -0.28, "largest_move_of_a_slab_atom_Å": 0.41, "wavenumbers_cm-1": "29i 33 46 89 90 138 250 283 418", "structure_Å": "Br1 0.00 0.00 2.47; Si2 0.20 2.15 1.30; Br3 -1.13 3.34 2.71; Si(s) -1.16 -0.22 -0.02; Mo(s) 0.04 1.66 -1.14; Si(s) -0.76 4.02 -0.51; Si(s) 2.14 3.03 0.28"}}, "notes": ["No barrier was sought between the gas and its adsorbed state."], "doubts": ["Some of these results are doubtful; see the notes after them."], "notes_on_the_results": {"doubts": ["SiBr* moves distant atoms of the slab by up to 0.43 Å, so its energy may include a change of the face itself."]}, "run_times": ["a search for a fragment's poses with the learned potential PET-MAD (87 atoms): 304 s on 16 vCPUs (Intel Xeon).", "a search for a step's saddles with the learned potential PET-MAD (87 atoms): 1,278 s on 16 vCPUs (AMD EPYC).", "rev-vdW-DF2 search for a saddle and its ends in our DFT code, with the learned potential PET-MAD choosing the steps, 2 runs (87 atoms): 395 to 813 s each on 16 vCPUs (AMD EPYC).", "rev-vdW-DF2 relaxation of a slab in our DFT code (84 atoms): 23 s on 16 vCPUs (AMD EPYC).", "rev-vdW-DF2 single point on a slab in our DFT code, with a search for lower electronic states, 3 runs (84 to 87 atoms): 16 to 199 s each on 16 vCPUs (AMD EPYC).", "r²SCAN+rVV10 single point on a slab in our DFT code, with a search for lower electronic states, 2 runs (84 to 87 atoms): 92 to 125 s each on 16 vCPUs (AMD EPYC).", "optB88-vdW single point on a slab in our DFT code, with a search for lower electronic states, 2 runs (84 to 87 atoms): 29 to 40 s each on 16 vCPUs (AMD EPYC).", "RPBE single point on a slab in our DFT code, with a search for lower electronic states, 2 runs (84 to 87 atoms): 25 to 41 s each on 16 vCPUs (AMD EPYC).", "searches for saddles and their ends with a learned potential, and not DFT (87 atoms): 22 s on one shared H100.", "rev-vdW-DF2 force constants of an adsorbate by finite differences in our DFT code (87 atoms): 198 s on 16 vCPUs (AMD EPYC)."]}